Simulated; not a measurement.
{"formula": "Cu2ZnSiSe4", "space_group": "Pmn2_1", "property": "relaxed structure and formation energy", "method": {"name": "r²SCAN", "program": "dft", "known_error": "On compounds other than oxides and halides in our tests, it missed measured formation enthalpies by 0.06 eV per atom and volumes by 1.6% on average. Its competing phases and elements may have used one too. Put on one zero, their energies agreed within 0.13 meV per atom in nine of ten, but about one magnetic run in fifty ended in another state."}, "notes": ["A learned potential took the relaxation's first steps, and DFT finished it. No distortion of lower symmetry was looked for, except any that an order of spins or orbitals brings, so the crystal may be unstable against one.", "The hull is built from a list of measured and predicted phases of these elements, in the same method. Most of those were relaxed by a learned potential and then loosely by DFT, which in a few left the potential's cell as it was.", "In our tests the cohesive energies of 22 transition metals missed by 0.4 eV per atom on average, and a compound carries its elements' errors in proportion.", "A label such as Se1 counts that element's sites, in the structure's order.", "The formation energy is relative to fcc Cu, hcp Zn, diamond Si and trigonal Se.", "r²SCAN puts Cu's and Ag's filled d levels too high, so such a compound's gap is typically 0.6 to 1.1 eV too narrow, and can close."], "values": {"formation_energy_eV_per_atom": -0.489, "energy_above_hull_meV_per_atom": 4, "cohesive_energy_eV_per_atom": 3.49, "band_gap_eV": 0.92, "gap_is_direct": true, "least_direct_gap_eV": 0.92, "density_g_per_cm3": 5.27, "volume_Å3_per_atom": 21.13, "magnetic_order": "none", "dimensions_of_bonding": 3, "is_polar": true, "nearest_neighbours_Å": {"Si–Se": 2.29, "Cu–Se": 2.39, "Zn–Se": 2.44}, "neighbours": {"Cu": "4 Se (1 at 2.39, 2 at 2.40 and 1 at 2.43 Å) [CuSe₄ tetrahedron, angles 105 to 113°]", "Zn": "4 Se (1 at 2.44, 1 at 2.47 and 2 at 2.49 Å) [ZnSe₄ tetrahedron]", "Si": "4 Se (1 at 2.29 and 3 at 2.31 Å) [SiSe₄ tetrahedron]", "Se1": "1 Si at 2.29 Å, 2 Cu at 2.40 Å and 1 Zn at 2.47 Å", "Se2": "1 Si at 2.31 Å, 2 Cu at 2.40 Å and 1 Zn at 2.44 Å", "Se3": "1 Si at 2.31 Å, 2 Cu at 2.39 and 2.43 Å and 1 Zn at 2.49 Å"}, "shortest_distances_of_other_pairs_Å": {"Cu–Zn": 3.78, "Cu–Cu": 3.83, "Cu–Si": 3.87, "Zn–Si": 3.87}, "lowest_mixture_of_other_formulas": [{"formula": "Cu3SiSe4", "space_group": "I-42m", "share_of_atoms": 0.571, "formation_energy_eV_per_atom": -0.36, "structure_is_from": "OQMD"}, {"formula": "ZnSe", "space_group": "F-43m", "share_of_atoms": 0.25, "formation_energy_eV_per_atom": -0.851, "structure_is_from": "the Materials Project"}, {"formula": "SiSe2", "space_group": "P2_1/c", "share_of_atoms": 0.134, "formation_energy_eV_per_atom": -0.526, "structure_is_by_analogy": true}, {"formula": "Cu4Si", "space_group": "P2_13", "share_of_atoms": 0.045, "formation_energy_eV_per_atom": -0.081, "structure_is_from": "our own calculations"}], "energy_above_that_mixture_meV_per_atom": 4}, "measured": ["The measured band gap is about 2.35 eV, a direct gap, at room temperature, by electrolyte electroreflectance, on a single crystal, taken here to be of the form with space group Pmn2_1 (Levcenco et al., Journal of Alloys and Compounds, 2011).", "A measured gap includes the effects of vibrations and of spin–orbit coupling, which usually narrow it, and an optical one is lower again by the exciton's binding. Where the gap is indirect, a value that isn't said to be direct or indirect may be the lowest direct gap.", "Measured: band gap 2.2 eV (wurtz-stannite, 300 K, indirect).", "Measured: band gap 2.2 eV (wurtz-stannite, indirect, E parallel to c, extrapolated to 0 K).", "Measured: band gap 2.2 eV (orthorhombic, wurtzite-derived).", "Measured: density 5.22 g/cm³ (orthorhombic wurtz-stannite, observed).", "Measured: density 5.242 g/cm³ (wurtz-stannite, 300 K, X-ray).", "Measured: smallest direct gap 2.35 eV (wurtz-stannite, 300 K)."], "structure": {"cell": {"a": 7.738, "b": 6.772, "c": 6.452}, "sites": [["Cu", "4b", 0.2478, 0.1732, 0], ["Zn", "2a", 0, 0.3484, 0.4898], ["Si", "2a", 0, 0.6687, 0.9899], ["Se", "2a", 0, 0.3493, 0.8726], ["Se", "2a", 0, 0.6813, 0.3471], ["Se", "4b", 0.2399, 0.8369, 0.8703]], "relaxed_in": "r²SCAN", "before_relaxation": {"source": "a calculated one from the Materials Project", "space_group": "Pmn2_1", "cell": {"a": 7.834, "b": 6.844, "c": 6.511}, "sites": [["Cu", "4b", 0.2472, 0.1741, 0], ["Zn", "2a", 0, 0.3494, 0.4934], ["Si", "2a", 0, 0.6703, 0.9921], ["Se", "2a", 0, 0.3501, 0.8763], ["Se", "2a", 0, 0.6827, 0.3501], ["Se", "4b", 0.2402, 0.8376, 0.8719]]}}, "notes_on_the_results": {"notes": ["Through its 4 Se, Cu shares corners with 4 Cu (Cu–Se–Cu 106 to 112°), 4 Zn and 4 Si. Through its 4 Se, Zn shares corners with 8 Cu and 4 Si. Through its 4 Se, Si shares corners with 8 Cu and 4 Zn.", "The SiSe₂ in the mixture lies 9 meV per atom below a measured form, which is in space group Ibam (COD 2107125).", "Another structure of this formula, one from the Materials Project in space group I-4, lies 4 meV per atom below the crystal, which counts as a tie, and has nearly the same volume.", "The relaxed crystal is itself among the listed phases, one from the Materials Project, and the Materials Project or the COD lists a sample in its space group.", "No moments survive from a start with parallel spins.", "The band gap is direct, at Γ."]}, "run_times": {"relaxation_and_ground_state": ["r²SCAN single point, 3 runs (16 atoms): from 18 s (128 k-points) to 59 s (120 k-points) on 4 vCPUs, summing to 1.7 min.", "r²SCAN relaxation (16 atoms, 54 k-points, 5 steps): 54 s on 4 vCPUs (Intel Xeon 6975P-C).", "r²SCAN single point with band energies (16 atoms, 72 k-points, bands at 92 k-points): 1.9 min on 4 vCPUs (Intel Xeon 6975P-C).", "r²SCAN single point with band energies (16 atoms, 72 k-points, bands at 4 k-points): 8 s on 16 vCPUs (AMD EPYC).", "Together these used 20 vCPU-minutes."]}}